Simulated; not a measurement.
{"material": "amorphous Hf₅₃Ta₂₅Si₂₂ oxide", "nominal_atomic_percent": {"Hf": 16.96, "O": 68.0, "Si": 7.04, "Ta": 8.0}, "how_its_cells_were_made": "The learned potential PET-MAD-S 1.6 cooled 6 melts of about 100 atoms (starting temperature 4300 to 4500 K) at 94 to 99 K/ps, with its pressure corrected to DFT's, to 45% of their starting temperature, and then to 300 K in a few ps. VASP, in r²SCAN+rVV10 without spin, then relaxed each glass's atoms and volume at 0 K. Springs kept the hot anions from pairing. So fast a quench leaves more disorder than a real glass has, and the composition may really crystallise or unmix.", "cells": 6, "density": {"method": "The volume that VASP's r²SCAN+rVV10 gave after the learned potential's quench.", "known_error": "It was 4% from the measured density (root mean square) in 45 oxide glasses and dense films.", "g_per_cm3": 7.29}, "thermal_conductivity": {"method": "Calculated by the harmonic theory of Allen and Feldman, in r²SCAN+rVV10 without spin, by our plane-wave PAW DFT code. That relaxed each cell's atoms again at its volume, to 0.003 eV/Å, and found its force constants by perturbation theory, at 500 eV and Γ. They were interpolated to 4×4×4 wavevectors, with the long-ranged forces of the Born charges. A mode's diffusivity sums its couplings to the others by the heat flux, and we gave that sum's delta function a Gaussian's standard deviation of 1.2 meV, which is four spacings of the lower half of the modes. The modes have Bose–Einstein statistics, and the structure is frozen at every temperature. Anharmonicity, the long free paths of sound waves, any electrons' heat and a film's interfaces are left out.", "known_error": "It usually reads low, and it failed its check on films. For about 55 bulk oxide glasses at room temperature, it gave a median 0.8 of the measured value, and 0.65 to 1.1 for eight in ten. About a quarter of those were measured as diffusivities, which we multiplied by our own heat capacities. For 19 oxide and nitride films the median was 0.8 too, but that range was 0.5 to 1.6, and it predicted the changes between one laboratory's films no better than assuming none. In–Zn and In–Ga–Zn oxides read 0.45 to 0.75, and no oxide of Hf or Zr could be checked. Other temperatures are nearly unchecked, and the cold values can be much lower still, as Si₃N₄'s was at 100 K.", "numerical_tests": "In tests on three to fourteen oxide cells each, other k-points, a higher cutoff or HSE06 moved the value at 300 K by under 2%. Twice the atoms moved Al₂O₃'s by 2%, and SiO₂'s by −1 ± 8%. VASP's force constants, with our own sum, agreed within 3% in two cells.", "at_300_k_w_per_m_k": 0.655, "its_standard_error_over_the_cells": 0.02, "by_cell_at_300_k_w_per_m_k": {"1": 0.63, "2": 0.682, "3": 0.724, "4": 0.661, "5": 0.576, "6": 0.655}, "thermal_diffusivity_at_300_k_mm2_per_s": 0.29, "by_temperature_w_per_m_k": {"100 K": 0.332, "150 K": 0.45, "200 K": 0.539, "250 K": 0.605, "300 K": 0.655, "400 K": 0.72, "500 K": 0.759, "600 K": 0.783}}, "minimum_thermal_conductivity": {"method": "Cahill and Pohl's formula, for comparison, with the speeds of sound from Voigt's averages of VASP's r²SCAN+rVV10 elastic constants. For those a learned potential proposed how the ions follow a strain.", "known_error": "For about 75 oxides and nitrides, the value at 300 K was a median 1.0 times the measured one, and 0.7 to 1.6 for eight in ten. Such cells' Young's moduli average about a fifth under the measured ones, so the speeds are probably a tenth low.", "longitudinal_and_transverse_speeds_km_per_s": [4.34, 2.41], "at_300_k_w_per_m_k": 0.84, "at_high_temperature_w_per_m_k": 0.92}, "thermodynamics": {"method": "Our harmonic sums over the same r²SCAN+rVV10 modes of our DFT code, at constant volume.", "known_error": "They weren't checked against measurements. They leave out anharmonicity, expansion, the glass transition and the configurational entropy.", "heat_capacity_j_per_g_k": {"100 K": 0.129, "150 K": 0.192, "200 K": 0.241, "250 K": 0.28, "300 K": 0.309, "400 K": 0.349, "500 K": 0.374, "600 K": 0.389}, "vibrational_entropy_at_300_k_j_per_k_and_mole_of_atoms": 19.1, "zero_point_energy_mev_per_atom": 76.6}, "vibrations": {"method": "Our sums over the same harmonic r²SCAN+rVV10 modes and Allen–Feldman diffusivities of our DFT code, with the cells pooled. A participation ratio is 1 where all atoms share a mode's energy equally.", "known_error": "They weren't checked against measurements. In four cells of various glasses, VASP's wavenumbers agreed within about 5 cm⁻¹ (root mean square). So small a cell describes the lowest band poorly, and overstates a localised mode's participation ratio.", "columns": ["per cent of the modes", "their mean diffusivity in mm²/s", "per cent of the conductivity at 300 K", "their mean participation ratio at Γ", "per cent of the infrared intensity at Γ, by the Born charges of every cell"], "by_wavenumber_per_cm": {"0 to 100": [9.9, 0.488, 23.0, 0.22, 0.7], "100 to 200": [17.1, 0.315, 24.8, 0.3, 3.2], "200 to 300": [14.9, 0.254, 16.2, 0.37, 10.9], "300 to 400": [13.0, 0.251, 12.6, 0.34, 14.3], "400 to 500": [11.7, 0.233, 9.1, 0.28, 14.3], "500 to 600": [9.8, 0.22, 6.0, 0.25, 14.0], "600 to 700": [7.1, 0.23, 3.7, 0.2, 10.6], "700 to 800": [5.1, 0.241, 2.2, 0.17, 9.8], "800 to 900": [4.6, 0.205, 1.3, 0.14, 7.7], "900 to 1000": [3.7, 0.143, 0.6, 0.1, 6.9], "1000 to 1100": [2.6, 0.147, 0.3, 0.07, 6.6], "1100 to 1200": [0.5, 0.104, 0.0, 0.03, 1.0]}}, "dielectric_response": {"method": "Perturbation theory in r²SCAN+rVV10 by our DFT code, on a shifted 2×2×2 mesh, with the ions' part from the harmonic modes at Γ. One soft mode can dominate that part in a cell, so these are medians over every cell.", "known_error": "These weren't themselves checked against measurements. In 356 oxide cells both constants were a median 2% above those of a method in VASP, whose static constant erred by about 25% against measured oxides. That one was 1.6 to 1.8 times too high for five of nine films with much La or Zr, and only 0.4 to 0.6 of the four highest measured constants, those of Nb₂O₅, SrTa₂O₆, LaLuO₃ and a bismuth borate.", "electronic_dielectric_constant": 3.77, "static_dielectric_constant": 14.1, "mean_born_charges_e": {"Hf": 4.94, "O": -2.25, "Si": 3.68, "Ta": 5.44}}, "run_times": ["r²SCAN+rVV10 relaxation, perturbation theory with a field and Allen–Feldman sums in our DFT code, 6 runs (100 atoms): 521 to 803 s each on 16 vCPUs (AMD EPYC)."]}